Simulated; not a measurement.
{"formula": "Rb2NpSbTe4", "space_group": "P2/m", "property": "refractive index and optical absorption", "method": {"name": "r²SCAN+rVV10 by independent particles, moved to HSE06's gap, without excitons, local fields, phonons or spin–orbit coupling", "program": "dft", "known_error": "We have no test on magnets, and in our tests on 54 other crystals with direct gaps over 1.2 eV, it missed the refractive index measured below the gap by 3% on average."}, "notes": ["Spin–orbit coupling, which is left out, splits a partly filled f shell, and may change the gap and this spectrum markedly.", "The onsets share the error of HSE06's gap. We have no test on such magnets, and in our tests on four magnetic dioxides of actinides HSE06 missed the measured gap by 0.3 eV on average.", "The remaining notes are on the crystal's structure and ground state.", "A partly filled 5f shell has several states in r²SCAN, and a calculation can end in one that is up to 0.1 eV per atom above the lowest, with another gap and another ranking of the magnetic orders.", "The ground state's moments on neptunium are the spins alone, without the orbital moments that spin–orbit coupling brings. The real moments on neptunium, and their order, may be quite different, or they may vanish.", "With moments on an open 5f shell, the gap in r²SCAN+rVV10 was typically one to two thirds of HSE06's in our tests, both without spin–orbit coupling, which may narrow them.", "With spin–orbit coupling a gap in r²SCAN+rVV10 is usually too narrow, so it needn't be nearer the real one than the gap without.", "r²SCAN+rVV10 can choose the wrong magnetic order, or give one to a crystal that really has none."], "caution": "Some of these results are doubtful; see the notes after them.", "structure": {"cell": {"a": 7.909, "b": 4.545, "c": 8.836, "beta": 107.16}, "sites": [["Rb", "1a", 0, 0, 0], ["Rb", "1e", 0.5, 0.5, 0], ["Np", "1f", 0, 0.5, 0.5], ["Sb", "1g", 0.5, 0, 0.5], ["Te", "2m", 0.2404, 0, 0.7053], ["Te", "2n", 0.2712, 0.5, 0.2987]], "relaxed_in": "r²SCAN+rVV10", "starting_structure": "a calculated one from the Alexandria database"}, "values": {"refractive_index_at_long_wavelengths": 2.87, "electronic_permittivity": 8.22, "refractive_index_at_589_nm": 3.49, "refractive_index_at_589_nm_by_polarisation": {"nearly perpendicular to the ab plane": 3.03, "at 5° from a": 3.68, "along b": 3.72}, "birefringence_at_long_wavelengths": 0.333, "birefringence_at_589_nm": 0.696, "abbe_number": null, "onset_of_direct_absorption_at_1_per_μm_eV": 2.01, "onset_above_band_gap_eV": 0.38, "onset_of_direct_absorption_at_10_per_μm_eV": 2.47, "direct_absorption_at_589_nm_per_μm": 1.6, "efficiency_of_an_ideal_solar_cell_0.5_μm_thick_by_direct_absorption_percent": 18.8}, "ground_state": {"method": "r²SCAN+rVV10", "program": "dft", "energy_above_hull_meV_per_atom": 10, "magnetic_order": "antiferromagnetic"}, "notes_on_the_results": {"notes": ["Every transition is moved up by 0.61 eV, which makes the least direct gap 1.70 eV, as in HSE06. The band gap in HSE06 is 1.63 eV, and without phonons nothing is absorbed between the two.", "The transition across r²SCAN+rVV10's least direct gap is weak: its Kane energy 2|p|²/m is 0.02 eV, as a mean over polarisations. The first transition at that point whose mean Kane energy is 1 eV or more lies 0.54 eV higher.", "Direct absorption that is under 1 per μm, but can still matter in a thick piece, begins at the least direct gap of 1.70 eV.", "Some polarisation reaches 1 per μm at 1.89 eV, and at 2.30 eV all of them do, a spread of 0.41 eV. The first polarisation lies along b and the last at 6° from c, 90° apart.", "Up to 9 eV, the mean ε₂, smoothed by 0.1 eV, has peaks of 15 at 3.7 eV and 5.9 at 7.0 eV.", "Light of 589 nm lies above the direct gap, so the index there is the real part of a complex one, which we haven't tested and which can change fast with the wavelength. The mean index rises by 0.6848 from 656 to 486 nm, for an Abbe number of 3.6, which doesn't count, since the crystal absorbs at or near those wavelengths.", "Sunlight (AM1.5G) offers 24.6 mA/cm² above the band gap of 1.63 eV, of which a film 500 nm thick on a mirror, with no reflection at its front, absorbs 15.5 by direct transitions. With only the radiative loss of a perfect absorber with that gap, a film's efficiency would be 18.8%.", "In a magnet one shift for all transitions is crude, and those within an ion's own shell, which colour many such crystals, are missing. With Np, spin–orbit coupling could lower the edge by anything from almost nothing to about 1.2 eV, and no value from this spectrum is corrected for that. If p, d or f levels of Np, Sb and Te form a band edge, spin–orbit coupling mixes them, which can brighten a weak or forbidden transition, though not one that parity forbids, and can shrink the spread between polarisations. r²SCAN+rVV10 misplaces the f levels of Np, so the transitions from or to them are unreliable."]}, "run_times": {"this_property": ["HSE06 single point with band energies, 2 runs (16 atoms, 16 k-points, bands at 6 k-points, spin-polarised): 9.7 to 17 min each on 32 vCPUs (AMD EPYC).", "PBEsol+U single point, with its SCF unconverged (16 atoms, 6 k-points, spin-polarised): 2.7 min on 4 vCPUs (Intel Xeon).", "PBEsol+U single point, 2 runs (16 atoms, 6 k-points, spin-polarised): 22 to 98 s each on 4 vCPUs (Intel Xeon).", "PBEsol+U search for the lowest filling of the orbitals (16 atoms, 6 k-points, spin-polarised, light settings): 3.6 min on 4 vCPUs (Intel Xeon).", "r²SCAN+rVV10 single point with independent-particle optics, 2 runs (16 atoms, 72 k-points, spin-polarised): 2.2 min (1 k-point for the optics, 52 empty bands) and 54 min (126 empty bands, k·p interpolation between the k-points) on 16 vCPUs (Intel Xeon).", "Together these used 30 vCPU-hours."]}}